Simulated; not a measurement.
{"series": "Capture at the (+2/+1) level of Hf_Ga in β-Ga₂O₃, alone and with a neighbouring defect", "what_changes": "the neighbour", "about": "These values are gathered from the members' own records, and the series may have further members that aren't given here. A pair of members is compared in the methods that have both. The methods disagree on it if two put it in opposite orders, each by more than any stated margin, and it's otherwise too close to tell if one is within that margin. Signs are counted likewise. A percentage is null where the mean size is within the margin. Agreement between methods doesn't show that they're right.", "quantities": [{"quantity": "the level above the valence band, in eV", "methods_and_checks": ["DFT, in supercells of 120 to 224 sites, with the screened hybrid HSE06, r²SCAN with 1/ε∞ of exact exchange (DD-r²SCAN), the middle-range hybrid HISS and plain r²SCAN. Each has its own band edges and its own curves, along the line between the two charges' minima. A small v is a vacancy. HSE06's levels passed their lab check, missing 55 measured ones, mostly in Si, Ge and GaN, by 0.13 eV on average (10% of the gap), while HISS's and r²SCAN's failed it. HSE06's differences within a host missed by 0.14 eV, nearly their own mean size, its only three in oxides were about 0.4 eV too shallow, and no gate oxide or silicon nitride was checked."], "members": [{"member": "Hf_Ga–v_Ga", "note": "It lies on site 1 of Ga's 2 kinds (4 O at a mean 1.84 Å in the crystal) and site 1 of Ga's 2 kinds (4 O at a mean 1.84 Å in the crystal). +1 is never the stable charge. Its own record has further notes. Its +2 is a form that was reached from a neighbouring charge, 0.39 eV (9% of the gap) under its start, and other members may have such a form uncounted.", "DD-r²SCAN": 1.98, "HISS": 1.82, "r²SCAN": 0.37}, {"member": "Hf_Ga–Li_Ga", "note": "It lies on site 1 of Ga's 2 kinds (4 O at a mean 1.84 Å in the crystal) and site 2 of Ga's 2 kinds (6 O at a mean 2.00 Å in the crystal). Its own record has further notes. It's outside the gap in r²SCAN.", "DD-r²SCAN": 1.47, "HISS": 1.29, "r²SCAN": -0.09}, {"member": "Hf_Ga–N_O", "note": "It lies on site 2 of Ga's 2 kinds (6 O at a mean 2.00 Å in the crystal) and site 3 of O's 3 kinds (3 Ga at a mean 1.87 Å in the crystal). Its own record has further notes.", "DD-r²SCAN": 1.73, "HISS": 1.81, "r²SCAN": 0.29}, {"member": "Hf_Ga–S_O", "note": "It lies on site 1 of O's 3 kinds (3 Ga at a mean 1.91 Å in the crystal) and site 2 of Ga's 2 kinds (6 O at a mean 2.00 Å in the crystal). +2 is never the stable charge. Its own record has further notes.", "DD-r²SCAN": 1.4, "HISS": 1.24, "r²SCAN": 0.06}, {"member": "Hf_Ga–Ti_Ga", "note": "It lies on site 2 of Ga's 2 kinds (6 O at a mean 2.00 Å in the crystal) and site 2 of Ga's 2 kinds (6 O at a mean 2.00 Å in the crystal). Its own record has further notes.", "DD-r²SCAN": 3.64, "HISS": 3.39, "r²SCAN": 2.63}]}, {"quantity": "the mean of the two charges' relaxation energies, in eV", "methods_and_checks": ["DFT, in supercells of 120 to 224 sites, with the screened hybrid HSE06, r²SCAN with 1/ε∞ of exact exchange (DD-r²SCAN), the middle-range hybrid HISS and plain r²SCAN. Each has its own band edges and its own curves, along the line between the two charges' minima. A small v is a vacancy. These missed their lab check: 20 in HSE06, mostly in GaN, were too large by 0.17 eV on average (53% of their mean), as an offset and not a factor, though changes within a host were good to 28%."], "members": [{"member": "Hf_Ga–v_Ga", "note": "It lies on site 1 of Ga's 2 kinds (4 O at a mean 1.84 Å in the crystal) and site 1 of Ga's 2 kinds (4 O at a mean 1.84 Å in the crystal). +1 is never the stable charge. Its own record has further notes. Its +2 is a form that was reached from a neighbouring charge, 0.39 eV (9% of the gap) under its start, and other members may have such a form uncounted. r²SCAN's rests on an extended curve.", "DD-r²SCAN": 2.15, "HISS": 2.24, "r²SCAN": 1.59}, {"member": "Hf_Ga–Li_Ga", "note": "It lies on site 1 of Ga's 2 kinds (4 O at a mean 1.84 Å in the crystal) and site 2 of Ga's 2 kinds (6 O at a mean 2.00 Å in the crystal). Its own record has further notes. HSE06's and r²SCAN's rest on an extended curve.", "DD-r²SCAN": 1.36, "HISS": 1.43, "r²SCAN": 0.67}, {"member": "Hf_Ga–N_O", "note": "It lies on site 2 of Ga's 2 kinds (6 O at a mean 2.00 Å in the crystal) and site 3 of O's 3 kinds (3 Ga at a mean 1.87 Å in the crystal). Its own record has further notes. HSE06's, DD-r²SCAN's, HISS's and r²SCAN's rest on an extended curve.", "DD-r²SCAN": 3.37, "HISS": 3.67, "r²SCAN": 2.55}, {"member": "Hf_Ga–S_O", "note": "It lies on site 1 of O's 3 kinds (3 Ga at a mean 1.91 Å in the crystal) and site 2 of Ga's 2 kinds (6 O at a mean 2.00 Å in the crystal). +2 is never the stable charge. Its own record has further notes. r²SCAN's rests on an extended curve.", "DD-r²SCAN": 1.28, "HISS": 1.32, "r²SCAN": 0.93}, {"member": "Hf_Ga–Ti_Ga", "note": "It lies on site 2 of Ga's 2 kinds (6 O at a mean 2.00 Å in the crystal) and site 2 of Ga's 2 kinds (6 O at a mean 2.00 Å in the crystal). Its own record has further notes. r²SCAN's rests on an extended curve.", "DD-r²SCAN": 1.16, "HISS": 1.2}]}, {"quantity": "the classical barrier to capturing an electron, in eV, where the level is in the gap and the curves give one under 2.5", "methods_and_checks": ["DFT, in supercells of 120 to 224 sites, with the screened hybrid HSE06, r²SCAN with 1/ε∞ of exact exchange (DD-r²SCAN), the middle-range hybrid HISS and plain r²SCAN. Each has its own band edges and its own curves, along the line between the two charges' minima. A small v is a vacancy. These missed their lab check: half of 16 in HSE06 were 0.12 to 2.3 eV where the measured activation energy is under 0.09, so a high one doesn't show that the real capture is slow."], "members": [{"member": "Hf_Ga–v_Ga", "note": "It lies on site 1 of Ga's 2 kinds (4 O at a mean 1.84 Å in the crystal) and site 1 of Ga's 2 kinds (4 O at a mean 1.84 Å in the crystal). +1 is never the stable charge. Its own record has further notes. Its +2 is a form that was reached from a neighbouring charge, 0.39 eV (9% of the gap) under its start, and other members may have such a form uncounted. HSE06's, DD-r²SCAN's and r²SCAN's rest on an extended curve.", "r²SCAN": 0.04}, {"member": "Hf_Ga–Li_Ga", "note": "It lies on site 1 of Ga's 2 kinds (4 O at a mean 1.84 Å in the crystal) and site 2 of Ga's 2 kinds (6 O at a mean 2.00 Å in the crystal). Its own record has further notes. HSE06's is not found, as the level stops moving. DD-r²SCAN's and HISS's rest on an extended curve. In HSE06 the carrier moves to other atoms on the way to the conduction band, and the curves follow it."}, {"member": "Hf_Ga–N_O", "note": "It lies on site 2 of Ga's 2 kinds (6 O at a mean 2.00 Å in the crystal) and site 3 of O's 3 kinds (3 Ga at a mean 1.87 Å in the crystal). Its own record has further notes. HSE06's, DD-r²SCAN's, HISS's and r²SCAN's rest on an extended curve.", "DD-r²SCAN": 0.02, "HISS": 0.08, "r²SCAN": 0.06}, {"member": "Hf_Ga–S_O", "note": "It lies on site 1 of O's 3 kinds (3 Ga at a mean 1.91 Å in the crystal) and site 2 of Ga's 2 kinds (6 O at a mean 2.00 Å in the crystal). +2 is never the stable charge. Its own record has further notes. DD-r²SCAN's and HISS's rest on an extended curve."}, {"member": "Hf_Ga–Ti_Ga", "note": "It lies on site 2 of Ga's 2 kinds (6 O at a mean 2.00 Å in the crystal) and site 2 of Ga's 2 kinds (6 O at a mean 2.00 Å in the crystal). Its own record has further notes. r²SCAN's rests on an extended curve.", "r²SCAN": 0.06}]}, {"quantity": "the classical barrier to capturing a hole, in eV, where the level is in the gap and the curves give one under 2.5", "methods_and_checks": ["DFT, in supercells of 120 to 224 sites, with the screened hybrid HSE06, r²SCAN with 1/ε∞ of exact exchange (DD-r²SCAN), the middle-range hybrid HISS and plain r²SCAN. Each has its own band edges and its own curves, along the line between the two charges' minima. A small v is a vacancy. These missed their lab check: half of 16 in HSE06 were 0.12 to 2.3 eV where the measured activation energy is under 0.09, so a high one doesn't show that the real capture is slow."], "members": [{"member": "Hf_Ga–v_Ga", "note": "It lies on site 1 of Ga's 2 kinds (4 O at a mean 1.84 Å in the crystal) and site 1 of Ga's 2 kinds (4 O at a mean 1.84 Å in the crystal). +1 is never the stable charge. Its own record has further notes. Its +2 is a form that was reached from a neighbouring charge, 0.39 eV (9% of the gap) under its start, and other members may have such a form uncounted. HSE06's, DD-r²SCAN's and HISS's rest on an extended curve.", "DD-r²SCAN": 0.0, "HISS": 0.01}, {"member": "Hf_Ga–Li_Ga", "note": "It lies on site 1 of Ga's 2 kinds (4 O at a mean 1.84 Å in the crystal) and site 2 of Ga's 2 kinds (6 O at a mean 2.00 Å in the crystal). Its own record has further notes. HSE06's and DD-r²SCAN's rest on an extended curve.", "DD-r²SCAN": 0.01, "HISS": 0.0}, {"member": "Hf_Ga–N_O", "note": "It lies on site 2 of Ga's 2 kinds (6 O at a mean 2.00 Å in the crystal) and site 3 of O's 3 kinds (3 Ga at a mean 1.87 Å in the crystal). Its own record has further notes."}, {"member": "Hf_Ga–S_O", "note": "It lies on site 1 of O's 3 kinds (3 Ga at a mean 1.91 Å in the crystal) and site 2 of Ga's 2 kinds (6 O at a mean 2.00 Å in the crystal). +2 is never the stable charge. Its own record has further notes. r²SCAN's rests on an extended curve.", "DD-r²SCAN": 0.05, "HISS": 0.01}, {"member": "Hf_Ga–Ti_Ga", "note": "It lies on site 2 of Ga's 2 kinds (6 O at a mean 2.00 Å in the crystal) and site 2 of Ga's 2 kinds (6 O at a mean 2.00 Å in the crystal). Its own record has further notes."}]}]}